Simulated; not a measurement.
{"material": "amorphous Si₀.₉Ba₀.₁O₁.₃₈N₀.₃₅ on GaN", "family": "amorphous insulators on GaN and silicon carbide", "design": {"channel": "GaN", "host": "Si", "guest": "Ba", "share": 0.1, "nitrogen": 0.2}, "what": "band alignment of amorphous Si₀.₉Ba₀.₁O₁.₃₈N₀.₃₅ on GaN(0001)", "method": "The line-up is the mean of 10 stacks in r²SCAN, and the insulator's edges are the median of 6 vibrating cells in dielectric-dependent PBE0. All were quenched with the learned potential PET-MAD. The channel's edges are HSE06's, with spin–orbit coupling. The code is our DFT code, but for the channel's lattice and spin–orbit shift and the permittivity, which are VASP's. The interfaces are abrupt, with no interlayer. A stack has a gap if r²SCAN gives it over 0.3 eV at its one k-point. The others are averaged in, and the barriers are unsound if they are the majority. The optical permittivity is from r²SCAN in VASP.", "check_against_measurements": {"summary": "Barriers for holes were compared with 18 photoemission values from three groups, mostly of simple oxides on GaN. A change of insulator within one group's values was 0.63 eV off, against 1.03 eV for predicting no change, but among the metal oxides alone it was hardly better than predicting no change. Barriers for electrons failed the same check (1.6 eV off, no better than no change), and oxynitrides, the interface's own dipole and the other properties are unchecked.", "properties": {"barrier for holes": {"bar": "missed, with an error in a change of 0.63 eV, where 0.5 was allowed and predicting no change gives 1.03", "least_change_taken_as_resolved": "0.65 eV"}}, "failed": {"barrier for electrons": "an error in a change of 1.63 eV, against a bar of 0.50 and 1.60 for predicting no change"}}, "known_limit": "Against 12 measured cases on GaN and SiC, ten of this method's conduction edges were within about 0.8 eV, as often high as low. MgO's was about 3 eV too low, and that of an oxide of Al and Ti 1.5 eV too high. So a change in the barrier for electrons between insulators was no better than predicting none.", "caveats": ["By our own rule, a cell is partly crystallised if its cations' strongest Bragg peak is over half a perfect crystal's. Glassy ones have 0.15 to 0.4 of it, and some lie between.", "The hybrid's gaps of these glasses can miss those of real films by about 2 eV either way. Silica's is 9.9 eV against a measured 8.9 (Afanas'ev and Stesmans, 2000), and MgO's barriers on GaN are 2.3 eV for holes and 0.1 for electrons, against a measured 1.2 and 2.8 (Supardan and colleagues, 2019)."], "against_photoemission": "This very pair wasn't compared. In the check's SiO₂ on GaN, the barrier for holes is within 0.1 eV of the median of 2 series of measurements (whose values span 1.2 eV). Nitrogen moves the valence edge, and this design may miss by another amount.", "percent_of_stacks_with_a_gap": 50.0, "channel_gap_ev": 3.154, "values": {"electron_barrier_ev": 3.612, "hole_barrier_ev": 0.363, "insulator_gap_ev": 7.128, "density_g_cm3": 2.746, "optical_permittivity": 2.503}, "standard_errors_of_sampling": {"electron_barrier_ev": 0.224, "hole_barrier_ev": 0.244, "insulator_gap_ev": 0.121, "density_g_cm3": 0.03, "optical_permittivity": 0.022}, "partly_crystallised_but_counted_with_the_rest": {"stacks": "0 of 10", "cells_of_the_glass": "0 of 6"}, "definitions": "The barrier for holes is the channel's valence edge less the insulator's, and that for electrons is the insulator's conduction edge less the channel's. By our own rule, the glass's valence edge passes over one filled level for every 20 anions, which in oxides usually puts it 0.2 to 0.7 eV under the highest, and with nitrogen can put it further. Its conduction edge passes over up to as many empty levels that are spread over fewer than ten atoms.", "run_times": ["r²SCAN and HSE06 on the channel's crystal in our DFT code (4 atoms): 11 s on 16 vCPUs (Intel Xeon).", "melt, quench and vibrations of the glass with PET-MAD, 6 runs (112 atoms): 2,120 to 2,787 s each on 4 vCPUs (AMD EPYC).", "r²SCAN relaxation of the glass in our DFT code, 6 runs (112 atoms): 194 to 450 s each on 16 vCPUs (Intel Xeon).", "levels of the glass in our DFT code, once with HSE06 and twice with dielectric-dependent PBE0, 6 runs (112 atoms): 291 to 710 s each on 16 vCPUs (Intel Xeon).", "melt and quench of the insulator on the channel with PET-MAD, 10 runs (304 atoms): 687 to 2,940 s each on 16 vCPUs (AMD EPYC, Intel Xeon).", "r²SCAN relaxation of the stack in our DFT code, 10 runs (394 atoms): 501 to 1,030 s each on 16 vCPUs (Intel Xeon)."]}